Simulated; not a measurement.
{"formula": "SrAgRhF6", "space_group": "P312", "property": "piezoelectric response", "method": {"name": "r²SCAN, from the Berry phases and stresses of strained cells, the Born charges and the vibrations at Γ, at 0 K", "program": "dft", "known_error": "In our tests of r²SCAN on three crystals like wurtzite, d₃₃ was 2 to 20% from the measured one, and a soft crystal's coefficients, or those whose electrons' and atoms' parts largely cancel, can be much further off."}, "notes": ["The remaining notes are on the crystal's structure and ground state.", "r²SCAN puts Cu's and Ag's filled d levels too high, so such a compound's gap is typically 1 to 2 eV too narrow, and can close."], "values": {"largest_longitudinal_e_C_per_m2": null, "largest_longitudinal_d_pC_per_N": null, "largest_shear_d_pC_per_N": null, "size_of_hydrostatic_d_pC_per_N": null, "largest_longitudinal_g_mV_m_per_N": null, "largest_thickness_coupling_k2_percent": null, "largest_shear_thickness_coupling_k2_percent": null, "largest_clamped_film_e31f_C_per_m2": null, "largest_harvesting_figure_GPa": null, "e_C_per_m2": null, "d_pC_per_N": null}, "structure": {"cell": {"a": 5.774, "c": 4.96}, "sites": [["Ag", "1a", 0, 0, 0], ["Sr", "1d", "1/3", "2/3", 0.5], ["Rh", "1e", "2/3", "1/3", 0], ["F", "6l", 0.3882, 0.0447, 0.7728]], "relaxed_in": "r²SCAN", "starting_structure": "a calculated one from the Alexandria database"}, "ground_state": {"method": "r²SCAN", "program": "dft", "energy_above_hull_meV_per_atom": 49, "magnetic_order": "none"}, "notes_on_the_results": {"notes": ["No reliable coefficients were found. A vibration at Γ is imaginary, at 43i cm⁻¹, so in r²SCAN the crystal would distort, unless zero-point motion or heat holds it. The response to a strain is given only at a minimum. That vibration's kinetic energy is 46% F, 38% Ag and 13% Rh. Moving the atoms along the vibration at 43i cm⁻¹ would lower the space group to P3."]}, "run_times": {"this_property": ["r²SCAN DFPT Γ-point phonons, permittivity and Born charges with their ground state (9 atoms, 150 k-points, further k-points of its own for the field's response): 29 s on 16 vCPUs (AMD EPYC)."]}}